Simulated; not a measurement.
{"formula": "MgNi5Sb", "space_group": "P4/mmm", "property": "altermagnetism and spin splitting", "method": {"name": "r²SCAN", "program": "dft", "known_error": "Its classing of a given order agreed with a second analysis for all 137 antiferromagnets in our tests, so it is as sure as the calculated order and structure."}, "notes": ["The values leave out spin–orbit coupling."], "caution": "The crystal's structure or ground state is in some doubt; see the notes after the results.", "structure": {"cell": {"a": 3.622, "c": 7.115}, "sites": [["Mg", "1a", 0, 0, 0], ["Ni", "1c", 0.5, 0.5, 0], ["Ni", "4i", 0, 0.5, 0.2509], ["Sb", "1d", 0.5, 0.5, 0.5]], "relaxed_in": "r²SCAN", "starting_structure": "a calculated one from the Open Quantum Materials Database"}, "values": {"is_altermagnet": false, "largest_spin_moment_within_a_sphere_μB": 0.35}, "ground_state": {"method": "r²SCAN", "program": "dft", "energy_above_hull_meV_per_atom": 163, "magnetic_order": "antiferromagnetic", "kind_of_order_is_decided_in_this_method": false}, "notes_on_the_results": {"notes": ["In the calculated order, spins are parallel out to 2.56 Å, and opposed in all of the Ni2–Ni2 pairs at 3.55 Å and in none at 3.57 Å. An element's sites are numbered as they come in the structure. The real crystal's pattern can be another.", "It isn't an altermagnet, since a translation takes one spin's atoms to the other's, which makes the two spins' bands the same at every k-point. None of the orders that were searched is one.", "The remaining notes are on the crystal's structure and ground state.", "The magnetic order is undecided, since the lowest states are too close to rank with confidence. DFT often gives a metal weak moments that the real one lacks, so this one's may not be real."]}}